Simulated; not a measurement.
{"material": "amorphous SiO₂/largely crystalline HfO₂ with an oxide layer of 75% Ti and 25% Ga", "family": "dipole layers between amorphous silica and largely crystalline hafnia", "design": {"dopant": "Ga", "codopant": "Ti", "share": 75}, "added_cations_1e14_per_cm2": {"Ga": 1.81, "Ti": 5.44}, "method": "Learned potentials made this structure. NEP89 quenched the two films, and PET-MAD relaxed them, and then, with every mass set to 25 u, melted the middle of the stack at 5000 K, held it at 3200 K for 4.5 ps, cooled it to 1400 K in 9 ps and then to 100 K, and relaxed it. r²SCAN at 500 eV (PAW, Γ point, dipole correction) then relaxed it for up to 12 steps, towards 0.12 eV/Å. Atoms tagged 0 stayed where the potentials put them, and those tagged 2 moved as one body. The undoped stacks' and crystalline oxides' values were calculated beforehand in the DFT code, with the same PAW files. A threshold shift is the vacuum step of a blank, which is the same stack with a layer of HfO₂, less this stack's.", "check_against_measurements": "This method missed its check: for six elements, differences between mean shifts were 0.32 V off, where 0.25 was allowed and predicting no change gives 0.44. That supports a large change's direction, and not its size. The other quantities are unchecked. No measured shift was compared for Ga. Measured with Ti alone, in other stacks: about +0.25 V for 1 nm of its oxide (Maeng et al., Applied Physics Letters 96, 082905, 2010).", "limits": "There is no silicon channel, gate metal or fixed charge, and the layer was put at the interface by hand. The potentials have no explicit long-range electrostatics. PET-MAD's energies favour large dipoles more than r²SCAN's do, so it probably exaggerates differences between layers. The slab's free faces can set its gap. The melt's height is fixed by an assumed volume for each oxide, which the added thickness mostly repeats.", "note": "This is one small glass. Its step scatters from glass to glass by 0.6 to 1.2 V, depending on the layer, so only the mean of many is a prediction. A state's shares are as the DFT code divides it among the atoms, and another division would give other shares.", "zero_of_the_shifts": "The blank only adds HfO₂ to HfO₂, which should shift nothing, yet its vacuum step lies 0.26 ± 0.05 V from that of the stack with no layer, for an unknown cause. So the zero of these shifts is unsure by about that much, and those from the blank were mostly more negative than the measured ones.", "threshold_shift_of_all_cells_V": {"mean": 0.003, "standard_error": 0.065, "cells": 126, "mean_from_the_stack_with_no_layer": 0.259}, "r2SCAN": {"vacuum_step_hafnia_less_silica_eV": -1.614, "slab_gap_eV": 2.992, "highest_filled_state_shares": {"O": 0.93, "Si": 0.01, "Hf": 0.02, "Ti": 0.02, "Ga": 0.02}, "lowest_empty_state_shares": {"O": 0.22, "Si": 0.01, "Hf": 0.0, "Ti": 0.77, "Ga": 0.0}, "threshold_shift_V": -0.163, "largest_force_left_eV_per_angstrom": 0.111, "dopants": {"Ga": {"effective_coordination_number": 4.41, "oxygen_bond_angstrom": 1.894, "share_of_its_oxygens_on_Si": 0.0, "share_of_its_oxygens_on_Hf": 0.67}, "Ti": {"effective_coordination_number": 4.12, "oxygen_bond_angstrom": 1.879, "share_of_its_oxygens_on_Si": 0.52, "share_of_its_oxygens_on_Hf": 0.4}}, "Si_O_Si_bridges": 39, "oxygens_on_one_Si": 18, "O_O_bonds": 0}, "structure_from_the_learned_potentials": {"cell_angstrom": [10.5, 10.5, 29.0], "elements": "O O Si O Si Si Si O O O O Si O O O O O O O Si O Si O Si O Si Si O O Si O Si O O O O O Si O O Si O Si Si O O Si O O O O Si Si O O O Si O Si O O O O O O O O Si O Si Si O O O O O Hf O O Hf Hf Hf O O Hf O O O O O Hf O O Hf Hf Hf Hf O O O O O Hf O Hf O O O Hf O O O O O O O Hf Hf Hf Hf Hf O Hf Hf O O O O O O Hf O O Hf O O O Hf O O Hf O O O O Ti O Ga Ti O Ti O O O O O O O Ga Ti O Ti O Ti O O O", "tags": "10101110010010010110101010010010010000111011101000000100111001110110001011212111111121122221121212111121122121122222111111212111111121111221111111111111111111111111111", "positions_angstrom": [[3.94, 1.417, 9.924], [4.858, 1.587, 7.578], [5.122, 7.059, 9.43], [4.294, 5.002, 6.656], [8.453, 2.522, 13.295], [9.06, 0.239, 11.247], [6.606, 7.262, 13.68], [9.667, 4.363, 6.061], [8.791, 8.791, 8.204], [7.359, 3.719, 12.896], [9.619, 6.216, 7.724], [8.195, 3.984, 6.682], [4.505, 6.468, 10.806], [8.882, 0.385, 5.11], [7.023, 5.058, 6.325], [0.119, 5.504, 11.83], [2.601, 3.229, 5.845], [8.329, 1.323, 12.214], [9.803, 3.474, 13.146], [2.325, 1.642, 5.946], [2.557, 7.516, 15.396], [7.65, 1.052, 5.955], [7.408, 6.151, 19.32], [9.894, 7.629, 8.46], [3.55, 7.973, 12.957], [5.708, 5.776, 6.913], [1.197, 8.036, 6.185], [4.671, 2.596, 16.883], [0.794, 8.129, 7.782], [0.125, 5.529, 6.63], [6.046, 8.342, 9.821], [8.999, 10.402, 8.21], [2.305, 1.253, 7.549], [2.017, 7.159, 10.986], [0.942, 1.291, 5.203], [7.701, 0.554, 7.507], [5.988, 5.991, 8.501], [3.509, 1.893, 8.455], [5.914, 0.176, 11.062], [6.327, 8.22, 12.4], [3.32, 6.765, 11.903], [0.524, 9.231, 5.332], [6.551, 9.175, 11.128], [0.073, 9.397, 13.281], [4.716, 3.291, 14.343], [8.339, 3.732, 8.278], [1.336, 6.515, 15.761], [3.242, 3.494, 8.465], [4.696, 9.592, 7.021], [5.389, 7.23, 6.252], [7.774, 2.646, 5.902], [4.857, 0.524, 6.32], [4.173, 8.086, 6.929], [7.492, 5.043, 10.596], [3.883, 7.493, 8.423], [3.593, 0.827, 5.337], [7.741, 3.622, 9.77], [4.291, 9.286, 16.058], [0.462, 7.048, 11.338], [1.544, 5.079, 7.29], [6.196, 0.616, 5.422], [4.953, 2.644, 11.928], [2.094, 2.822, 13.246], [10.058, 7.39, 10.051], [0.556, 6.672, 5.564], [9.266, 0.584, 9.67], [0.09, 7.915, 12.636], [10.387, 0.167, 5.689], [2.803, 8.039, 6.068], [2.924, 4.26, 7.06], [5.368, 1.666, 10.707], [10.269, 0.291, 7.3], [4.934, 2.59, 20.614], [8.455, 0.825, 21.112], [6.015, 4.366, 22.067], [9.455, 4.755, 15.747], [1.74, 6.112, 23.044], [4.947, 6.137, 20.605], [8.153, 9.405, 11.172], [1.326, 6.136, 19.355], [3.51, 7.686, 17.206], [9.329, 2.679, 16.304], [7.036, 5.875, 16.391], [8.41, 7.789, 21.058], [9.425, 0.863, 22.822], [7.472, 2.35, 19.536], [0.476, 0.84, 19.787], [6.013, 0.865, 22.074], [8.211, 2.613, 23.168], [3.07, 7.864, 23.005], [6.903, 6.118, 21.449], [1.752, 6.257, 17.353], [5.616, 4.199, 18.54], [1.74, 9.609, 23.047], [3.991, 7.874, 21.152], [6.904, 2.614, 21.449], [1.433, 2.648, 19.326], [8.209, 6.108, 23.164], [4.267, 5.767, 17.09], [0.429, 4.383, 19.881], [9.813, 6.106, 18.452], [2.915, 4.48, 19.322], [9.427, 4.364, 22.809], [8.128, 6.592, 13.868], [3.611, 0.841, 17.126], [3.066, 0.861, 22.995], [10.488, 2.606, 22.105], [1.372, 5.196, 14.812], [6.903, 9.615, 21.452], [8.376, 4.369, 21.042], [2.451, 6.18, 21.175], [8.209, 9.609, 23.174], [10.488, 6.111, 22.108], [10.487, 9.609, 22.117], [6.013, 7.865, 22.076], [0.7, 4.359, 23.881], [4.005, 4.37, 21.132], [3.994, 0.84, 21.139], [6.418, 9.12, 16.729], [8.96, 4.418, 19.081], [6.463, 2.366, 17.78], [7.694, 9.624, 19.43], [9.425, 7.864, 22.817], [8.925, 7.933, 18.982], [3.068, 4.365, 22.993], [2.96, 7.858, 19.196], [8.185, 2.081, 14.791], [2.483, 9.586, 21.171], [0.405, 7.938, 19.771], [3.047, 0.73, 19.211], [0.194, 9.784, 16.087], [4.974, 9.606, 20.609], [0.7, 0.864, 23.891], [8.993, 0.776, 19.095], [0.157, 1.191, 16.129], [10.035, 9.647, 18.129], [6.378, 8.248, 14.945], [1.739, 2.61, 23.042], [0.699, 7.858, 23.889], [1.422, 9.615, 14.21], [1.488, 9.632, 19.287], [10.442, 7.356, 15.769], [8.173, 8.111, 17.066], [2.481, 2.593, 21.158], [8.119, 1.155, 17.264], [6.079, 5.88, 17.865], [5.672, 5.924, 13.478], [3.571, 1.849, 13.808], [3.346, 9.371, 14.229], [5.63, 0.396, 17.539], [5.429, 4.136, 13.036], [10.459, 10.403, 12.003], [6.536, 2.532, 9.898], [2.321, 2.69, 17.568], [7.912, 3.734, 17.423], [2.017, 9.574, 17.301], [5.504, 7.806, 17.888], [3.981, 0.135, 13.166], [3.766, 4.043, 17.683], [8.854, 4.669, 11.839], [9.489, 9.613, 14.453], [1.4, 4.398, 13.179], [9.093, 3.3, 10.67], [8.701, 6.35, 15.657], [2.964, 5.286, 12.549], [3.007, 0.905, 15.292], [9.979, 2.684, 18.395]]}, "structure_after_r2SCAN": {"cell_angstrom": [10.5, 10.5, 29.0], "elements": "O O Si O Si Si Si O O O O Si O O O O O O O Si O Si O Si O Si Si O O Si O Si O O O O O Si O O Si O Si Si O O Si O O O O Si Si O O O Si O Si O O O O O O O O Si O Si Si O O O O O Hf O O Hf Hf Hf O O Hf O O O O O Hf O O Hf Hf Hf Hf O O O O O Hf O Hf O O O Hf O O O O O O O Hf Hf Hf Hf Hf O Hf Hf O O O O O O Hf O O Hf O O O Hf O O Hf O O O O Ti O Ga Ti O Ti O O O O O O O Ga Ti O Ti O Ti O O O", "tags": "10101110010010010110101010010010010000111011101000000100111001110110001011212111111121122221121212111121122121122222111111212111111121111221111111111111111111111111111", "positions_angstrom": [[3.935, 1.337, 9.898], [4.858, 1.587, 7.578], [5.062, 6.98, 9.445], [4.294, 5.002, 6.656], [8.464, 2.272, 13.268], [9.057, 0.036, 11.231], [6.531, 6.944, 13.63], [9.667, 4.363, 6.061], [8.791, 8.791, 8.204], [7.344, 3.46, 12.98], [9.619, 6.216, 7.724], [8.195, 3.984, 6.682], [4.406, 6.3, 10.757], [8.882, 0.385, 5.11], [7.023, 5.058, 6.325], [0.03, 5.269, 11.722], [2.601, 3.229, 5.845], [8.317, 1.138, 12.143], [9.785, 3.248, 13.101], [2.325, 1.642, 5.946], [2.393, 6.981, 15.36], [7.65, 1.052, 5.955], [7.218, 5.52, 19.271], [9.894, 7.629, 8.46], [3.495, 7.687, 12.967], [5.708, 5.776, 6.913], [1.197, 8.036, 6.185], [4.491, 1.999, 16.836], [0.794, 8.129, 7.782], [0.125, 5.529, 6.63], [5.958, 8.247, 9.895], [8.999, 10.402, 8.21], [2.305, 1.253, 7.549], [1.936, 6.994, 10.976], [0.942, 1.291, 5.203], [7.701, 0.554, 7.507], [5.988, 5.991, 8.501], [3.509, 1.893, 8.455], [5.872, 0.062, 11.126], [6.33, 8.056, 12.458], [3.224, 6.515, 11.872], [0.524, 9.231, 5.332], [6.501, 9.045, 11.19], [-0.038, 9.069, 13.271], [4.632, 2.886, 14.35], [8.339, 3.732, 8.278], [1.149, 6.011, 15.715], [3.242, 3.494, 8.465], [4.696, 9.592, 7.021], [5.389, 7.23, 6.252], [7.774, 2.646, 5.902], [4.857, 0.524, 6.32], [4.173, 8.086, 6.929], [7.406, 4.868, 10.644], [3.883, 7.493, 8.423], [3.593, 0.827, 5.337], [7.722, 3.493, 9.751], [4.158, 8.799, 16.06], [0.381, 6.825, 11.293], [1.544, 5.079, 7.29], [6.196, 0.616, 5.422], [5.006, 2.609, 11.806], [2.037, 2.483, 13.186], [10.024, 7.326, 10.034], [0.556, 6.672, 5.564], [9.306, 0.481, 9.694], [-0.072, 7.604, 12.616], [10.387, 0.167, 5.689], [2.803, 8.039, 6.068], [2.924, 4.26, 7.06], [5.385, 1.541, 10.65], [10.269, 0.291, 7.3], [4.721, 1.946, 20.554], [8.231, 0.15, 21.048], [5.79, 3.715, 22.015], [9.296, 4.271, 15.76], [1.515, 5.462, 22.992], [4.735, 5.489, 20.564], [8.103, 9.244, 11.128], [1.142, 5.512, 19.302], [3.341, 7.116, 17.149], [9.222, 2.139, 16.309], [6.816, 5.256, 16.257], [8.18, 7.168, 21.008], [9.2, 0.213, 22.769], [7.268, 1.709, 19.487], [0.263, 0.198, 19.757], [5.788, 0.215, 22.022], [7.986, 1.963, 23.116], [2.844, 7.213, 22.953], [6.678, 5.468, 21.396], [1.554, 5.706, 17.299], [5.441, 3.606, 18.478], [1.515, 8.959, 22.995], [3.772, 7.223, 21.108], [6.678, 1.964, 21.397], [1.227, 2.013, 19.297], [7.984, 5.457, 23.112], [4.078, 5.176, 17.055], [0.243, 3.759, 19.862], [9.644, 5.48, 18.434], [2.726, 3.873, 19.271], [9.202, 3.713, 22.756], [8.022, 6.175, 13.782], [3.445, 0.237, 17.146], [2.84, 0.211, 22.942], [10.263, 1.955, 22.053], [1.184, 4.713, 14.749], [6.678, 8.965, 21.4], [8.144, 3.722, 21.0], [2.242, 5.539, 21.133], [7.983, 8.959, 23.122], [10.262, 5.461, 22.056], [10.262, 8.959, 22.065], [5.787, 7.215, 22.023], [0.475, 3.708, 23.829], [3.788, 3.727, 21.092], [3.782, 0.194, 21.103], [6.293, 8.589, 16.808], [8.774, 3.805, 19.065], [6.29, 1.786, 17.725], [7.459, 8.978, 19.31], [9.2, 7.213, 22.765], [8.751, 7.288, 18.958], [2.842, 3.715, 22.941], [2.772, 7.233, 19.148], [8.202, 1.672, 14.705], [2.273, 8.942, 21.129], [0.215, 7.312, 19.756], [2.837, 0.101, 19.19], [0.054, 9.242, 16.079], [4.76, 8.957, 20.564], [0.474, 0.213, 23.838], [8.792, 0.146, 19.031], [0.044, 0.648, 16.207], [9.843, 9.013, 18.091], [6.327, 7.802, 14.987], [1.514, 1.96, 22.99], [0.474, 7.208, 23.837], [1.314, 9.187, 14.202], [1.291, 8.998, 19.253], [10.266, 6.871, 15.734], [7.995, 7.425, 17.056], [2.271, 1.956, 21.116], [7.94, 0.556, 17.17], [5.914, 5.281, 17.768], [5.542, 5.662, 13.362], [3.414, 1.508, 13.93], [3.254, 9.068, 14.213], [5.448, -0.164, 17.634], [5.434, 3.811, 13.112], [10.41, 10.132, 12.038], [6.566, 2.344, 9.803], [2.147, 2.076, 17.561], [7.761, 3.15, 17.391], [1.86, 8.986, 17.275], [5.33, 7.2, 17.827], [3.91, -0.143, 13.184], [3.593, 3.446, 17.642], [8.753, 4.523, 11.882], [9.368, 9.232, 14.439], [1.296, 4.05, 13.073], [9.036, 3.171, 10.68], [8.508, 5.844, 15.632], [2.781, 5.06, 12.49], [2.837, 0.422, 15.301], [9.778, 2.06, 18.411]]}, "run_times": ["melt and quench of 2 cells with the learned potential PET-MAD, 64 runs (167 atoms): 2,525 to 5,817 s each on 4 vCPUs (AMD EPYC, Intel Xeon).", "r²SCAN relaxation, 128 runs (167 atoms): 104 to 1,191 s each on 16 vCPUs (AMD EPYC, Intel Xeon).", "HSE06 single point, 4 runs (167 atoms): 773 to 1,158 s each on 16 vCPUs (Intel Xeon)."]}